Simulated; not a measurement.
{"formula": "LiBa3Os2O9", "space_group": "P6_3/mmc", "property": "Mössbauer parameters", "of": {"nucleus": "189Os"}, "method": {"name": "r²SCAN", "program": "dft", "known_error": "These runs use the DFT code's usual PAW data, as the ground state did."}, "notes": ["The parameters are for atoms at rest. Velocities are for the γ ray of 36.2 keV. The coupling is eQVzz, for the ground level's tabulated quadrupole moment Q of +860 mb (Stone, IAEA, INDC(NDS)-0833, 2021).", "The hyperfine field rests on the calculated magnetic order, leaves out its orbital and dipolar parts, which can be as large, and isn't given as a value. It has hardly been tested at this nucleus, and may be several times off.", "The isomer shift is against a source of ¹⁸⁹Ir, from the density at the nucleus by a straight line that is fitted to the measured shifts of 5 sites. So few sites, none of them in an alloy, make the known error itself unsure, and three of them are complex ions, which we calculated in salts of our own choice. We haven't compared this nucleus's calculated couplings with measured ones.", "Spin–orbit coupling is left out, which can move the gradients at and beside Os. In our tests it moved some heavy elements' by next to nothing, and Bi's in Bi₂Se₃ by over half.", "The gradients are those of the magnetic state, whose order, uneven filling of the orbitals or slight distortion can give a site a gradient or an asymmetry that the structure's symmetry forbids.", "The gradient at Os depends on how its open d shell is filled, which spin–orbit coupling, left out here, can change. In our tests on four salts of Fe with nearly degenerate d orbitals, the splittings were mostly 1.6 to 3 times too large.", "The remaining notes are on the crystal's structure and ground state.", "A real form can lie above another if it is made at high pressure or temperature. DFT can also misrank two forms, as r²SCAN puts rutile above anatase, and hcp Co above bcc.", "Without a U, r²SCAN can turn an insulating oxide or halide with moments into a metal.", "The magnetic orders were compared without spin–orbit coupling, which is strong on Os, and can change which is lowest.", "r²SCAN can give a metal moments that are too large, or that the real one lacks, and can choose the wrong order."], "caution": "The crystal's structure or ground state is in some doubt; see the notes after the results.", "structure": {"cell": {"a": 5.82, "c": 14.042}, "sites": [["Li", "2a", 0, 0, 0], ["Ba", "2b", 0, 0, 0.25], ["Ba", "4f", "1/3", "2/3", 0.0867], ["Os", "4f", "1/3", "2/3", 0.6604], ["O", "6h", 0.5075, 0.015, 0.25], ["O", "12k", 0.1768, 0.3536, 0.588]], "relaxed_in": "r²SCAN", "starting_structure": "a measured one from the Crystallography Open Database"}, "values": {"sites": {"Os": {"isomer_shift_mm_per_s": -0.75, "quadrupole_coupling_mm_per_s": -3.28, "Vzz_1e21_V_per_m2": -4.6, "asymmetry": 0, "Vzz_axis": "along c", "contact_hyperfine_field_T": null}}}, "ground_state": {"method": "r²SCAN", "program": "dft", "energy_above_hull_meV_per_atom": 15, "magnetic_order": "ferromagnetic"}, "notes_on_the_results": {"notes": ["At Os the calculation gives a contact hyperfine field of −54.9 T, counted as positive along the crystal's net spin moment.", "By Löwdin's projections in the DFT code, Os's d orbitals hold 5.77 electrons, and dxy + dx²−y² − (dxz + dyz)/2 − dz² is −0.07, with z along the axis of Vzz. These counts move charge from anions to cations, so they compare only between sites with like neighbours, and to about 0.03 electron. A positive imbalance makes Vzz more positive, but uneven p orbitals, which aren't counted, often outweigh it.", "The remaining notes are on the crystal's structure and ground state.", "The crystal lies 15 meV per atom above another structure of this formula, one from Alexandria in space group P-3m1.", "The Os ions lie on a symmetry axis and, by a rough count from the net moment, may have their d level partly filled. Uniform strains that split it led to no clearly lower state, but no run started from a Jahn–Teller distortion that alternates from ion to ion. So r²SCAN could have missed a gap that needs such a distortion, or an order of the orbitals or charges.", "The ground state's Fermi level lies about 0.3 eV below a gap of about 0.5 eV, with 2 holes between them for every 30 atoms."]}, "run_times": {"this_property": ["r²SCAN single point with electric field gradients (30 atoms, 324 k-points, spin-polarised): 2.7 min on 4 vCPUs (Intel Xeon).", "r²SCAN single point with electric field gradients on a coarser k-mesh as a check (30 atoms, 147 k-points, spin-polarised): 2.7 min on 4 vCPUs (Intel Xeon).", "r²SCAN single point (30 atoms, 400 k-points, spin-polarised): 59 s on 16 vCPUs (AMD EPYC).", "Together these used 37 vCPU-minutes."]}}